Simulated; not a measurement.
{"series": "A molecule breaks one of a surface atom's bonds (the etchant: H₂O; the surface: Si(111), with one H on each top Si atom; the site: 1; the bond: to H; the atom's end groups: H; the atom's bonds to the solid: 3)", "what_changes": "the proton's relay", "about": "These values are gathered from the members' own records, and the series may have further members that aren't given here. A pair of members is compared in the methods that have both. The methods disagree on it if two put it in opposite orders, each by more than any stated margin, and it's otherwise too close to tell if one is within that margin. Signs are counted likewise. A percentage is null where the mean size is within the margin. Agreement between methods doesn't show that they're right.", "quantities": [{"quantity": "the barrier from the lowest earlier minimum on the surface to the saddle, in eV", "methods_and_checks": ["Plane-wave PAW DFT on slabs in the DFT code, with no zero-point terms. A learned potential proposed the structures, r²SCAN+rVV10 converged them, and any other method is a single point on those. Where 17 saddles from the same search were set against experiments, mostly for small molecules on silicon and metals, r²SCAN+rVV10's energy from the gas was off by 0.38 eV on average (70% of their mean size), and too low in 16. Against seven measured activation energies of eliminations from silanes, halodisilanes and germanes in the gas, r²SCAN+rVV10 with zero-point terms was off by 0.18 eV on average (8%), and missed our mark on the changes between like reactions (0.28 eV off, or about 100% of their mean size). On those molecules ωB97M-V (7%) and CCSD(T) (5%) met our marks. The highest step of one atom's removal didn't predict the measured activation energies of eight whole etches of Si and SiO₂, and missed our mark. Three of those, all by halogens or their atoms, had a stage for which no path to a stable product was found, and the other five were off by 0.8 eV on average (about 80%). RPBE has no dispersion term, so can put a state that dispersion binds, as it does a large adsorbed molecule, far too high. The methods' agreement is therefore also counted without it. A value “on a cluster” is a hybrid's on the slab, corrected to the named method on a cluster that is cut from it, and so isn't independent of that hybrid's."], "members": [{"member": "H₂O", "r²SCAN+rVV10": 1.13, "CCSD(T) on a cluster": 1.57, "HSE06-D3(BJ)": 1.26, "rev-vdW-DF2": 1.12, "RPBE": 1.44, "ωB97M-V": 1.47}, {"member": "NH₃", "note": "Only a part of the step has a saddle."}, {"member": "none", "r²SCAN+rVV10": 1.49, "CCSD(T) on a cluster": 1.79, "HSE06-D3(BJ)": 1.6, "rev-vdW-DF2": 1.46, "RPBE": 1.72, "ωB97M-V": 1.67}], "agreement": {"margin": 0.03, "all methods but CCSD(T) on a cluster and RPBE": {"on_each_member's_sign": {"agree": 2, "disagree": 0}, "on_each_pair's_order": {"agree": 1, "disagree": 0}}, "all methods": {"on_each_member's_sign": {"agree": 2, "disagree": 0}, "on_each_pair's_order": {"agree": 1, "disagree": 0}}, "HSE06-D3(BJ) against r²SCAN+rVV10": {"on_each_member's_sign": {"agree": 2, "disagree": 0}, "on_each_pair's_order": {"agree": 1, "disagree": 0}, "mean_difference": 0.12, "mean_absolute_difference_as_percent_of_the_mean_size": 9.2, "mean_absolute_difference_in_changes_between_members_as_percent_of_their_mean_size": 5.6}, "rev-vdW-DF2 against r²SCAN+rVV10": {"on_each_member's_sign": {"agree": 2, "disagree": 0}, "on_each_pair's_order": {"agree": 1, "disagree": 0}, "mean_difference": -0.02, "mean_absolute_difference_as_percent_of_the_mean_size": 1.5, "mean_absolute_difference_in_changes_between_members_as_percent_of_their_mean_size": 5.6}, "ωB97M-V against r²SCAN+rVV10": {"on_each_member's_sign": {"agree": 2, "disagree": 0}, "on_each_pair's_order": {"agree": 1, "disagree": 0}, "mean_difference": 0.26, "mean_absolute_difference_as_percent_of_the_mean_size": 19.8, "mean_absolute_difference_in_changes_between_members_as_percent_of_their_mean_size": 44.4}, "CCSD(T) on a cluster against r²SCAN+rVV10": {"on_each_member's_sign": {"agree": 2, "disagree": 0}, "on_each_pair's_order": {"agree": 1, "disagree": 0}, "mean_difference": 0.37, "mean_absolute_difference_as_percent_of_the_mean_size": 28.2, "mean_absolute_difference_in_changes_between_members_as_percent_of_their_mean_size": 38.9}, "RPBE against r²SCAN+rVV10": {"on_each_member's_sign": {"agree": 2, "disagree": 0}, "on_each_pair's_order": {"agree": 1, "disagree": 0}, "mean_difference": 0.27, "mean_absolute_difference_as_percent_of_the_mean_size": 20.6, "mean_absolute_difference_in_changes_between_members_as_percent_of_their_mean_size": 22.2}}}, {"quantity": "the largest rise on the whole way from the reactants to the products, any desorption included, in eV", "methods_and_checks": ["Plane-wave PAW DFT on slabs in the DFT code, with no zero-point terms. A learned potential proposed the structures, r²SCAN+rVV10 converged them, and any other method is a single point on those. Where 17 saddles from the same search were set against experiments, mostly for small molecules on silicon and metals, r²SCAN+rVV10's energy from the gas was off by 0.38 eV on average (70% of their mean size), and too low in 16. Against seven measured activation energies of eliminations from silanes, halodisilanes and germanes in the gas, r²SCAN+rVV10 with zero-point terms was off by 0.18 eV on average (8%), and missed our mark on the changes between like reactions (0.28 eV off, or about 100% of their mean size). On those molecules ωB97M-V (7%) and CCSD(T) (5%) met our marks. The highest step of one atom's removal didn't predict the measured activation energies of eight whole etches of Si and SiO₂, and missed our mark. Three of those, all by halogens or their atoms, had a stage for which no path to a stable product was found, and the other five were off by 0.8 eV on average (about 80%). RPBE has no dispersion term, so can put a state that dispersion binds, as it does a large adsorbed molecule, far too high. The methods' agreement is therefore also counted without it. A value “on a cluster” is a hybrid's on the slab, corrected to the named method on a cluster that is cut from it, and so isn't independent of that hybrid's."], "members": [{"member": "H₂O", "r²SCAN+rVV10": 1.13, "CCSD(T) on a cluster": 1.57, "HSE06-D3(BJ)": 1.26, "rev-vdW-DF2": 1.12, "RPBE": 1.48, "ωB97M-V": 1.47}, {"member": "NH₃", "note": "Only a part of the step has a saddle."}, {"member": "none", "r²SCAN+rVV10": 1.49, "CCSD(T) on a cluster": 1.79, "HSE06-D3(BJ)": 1.6, "rev-vdW-DF2": 1.46, "RPBE": 1.77, "ωB97M-V": 1.67}], "agreement": {"margin": 0.03, "all methods but CCSD(T) on a cluster and RPBE": {"on_each_member's_sign": {"agree": 2, "disagree": 0}, "on_each_pair's_order": {"agree": 1, "disagree": 0}}, "all methods": {"on_each_member's_sign": {"agree": 2, "disagree": 0}, "on_each_pair's_order": {"agree": 1, "disagree": 0}}, "HSE06-D3(BJ) against r²SCAN+rVV10": {"on_each_member's_sign": {"agree": 2, "disagree": 0}, "on_each_pair's_order": {"agree": 1, "disagree": 0}, "mean_difference": 0.12, "mean_absolute_difference_as_percent_of_the_mean_size": 9.2, "mean_absolute_difference_in_changes_between_members_as_percent_of_their_mean_size": 5.6}, "rev-vdW-DF2 against r²SCAN+rVV10": {"on_each_member's_sign": {"agree": 2, "disagree": 0}, "on_each_pair's_order": {"agree": 1, "disagree": 0}, "mean_difference": -0.02, "mean_absolute_difference_as_percent_of_the_mean_size": 1.5, "mean_absolute_difference_in_changes_between_members_as_percent_of_their_mean_size": 5.6}, "ωB97M-V against r²SCAN+rVV10": {"on_each_member's_sign": {"agree": 2, "disagree": 0}, "on_each_pair's_order": {"agree": 1, "disagree": 0}, "mean_difference": 0.26, "mean_absolute_difference_as_percent_of_the_mean_size": 19.8, "mean_absolute_difference_in_changes_between_members_as_percent_of_their_mean_size": 44.4}, "CCSD(T) on a cluster against r²SCAN+rVV10": {"on_each_member's_sign": {"agree": 2, "disagree": 0}, "on_each_pair's_order": {"agree": 1, "disagree": 0}, "mean_difference": 0.37, "mean_absolute_difference_as_percent_of_the_mean_size": 28.2, "mean_absolute_difference_in_changes_between_members_as_percent_of_their_mean_size": 38.9}, "RPBE against r²SCAN+rVV10": {"on_each_member's_sign": {"agree": 2, "disagree": 0}, "on_each_pair's_order": {"agree": 1, "disagree": 0}, "mean_difference": 0.315, "mean_absolute_difference_as_percent_of_the_mean_size": 24.0, "mean_absolute_difference_in_changes_between_members_as_percent_of_their_mean_size": 19.4}}}, {"quantity": "the saddle's energy from the gas, in eV", "methods_and_checks": ["Plane-wave PAW DFT on slabs in the DFT code, with no zero-point terms. A learned potential proposed the structures, r²SCAN+rVV10 converged them, and any other method is a single point on those. Where 17 saddles from the same search were set against experiments, mostly for small molecules on silicon and metals, r²SCAN+rVV10's energy from the gas was off by 0.38 eV on average (70% of their mean size), and too low in 16. Against seven measured activation energies of eliminations from silanes, halodisilanes and germanes in the gas, r²SCAN+rVV10 with zero-point terms was off by 0.18 eV on average (8%), and missed our mark on the changes between like reactions (0.28 eV off, or about 100% of their mean size). On those molecules ωB97M-V (7%) and CCSD(T) (5%) met our marks. The highest step of one atom's removal didn't predict the measured activation energies of eight whole etches of Si and SiO₂, and missed our mark. Three of those, all by halogens or their atoms, had a stage for which no path to a stable product was found, and the other five were off by 0.8 eV on average (about 80%). RPBE has no dispersion term, so can put a state that dispersion binds, as it does a large adsorbed molecule, far too high. The methods' agreement is therefore also counted without it. A value “on a cluster” is a hybrid's on the slab, corrected to the named method on a cluster that is cut from it, and so isn't independent of that hybrid's."], "members": [{"member": "H₂O", "r²SCAN+rVV10": 0.63, "CCSD(T) on a cluster": 1.12, "HSE06-D3(BJ)": 0.8, "rev-vdW-DF2": 0.68, "RPBE": 1.48, "ωB97M-V": 0.99}, {"member": "NH₃", "note": "Only a part of the step has a saddle."}, {"member": "none", "r²SCAN+rVV10": 1.39, "CCSD(T) on a cluster": 1.69, "HSE06-D3(BJ)": 1.47, "rev-vdW-DF2": 1.36, "RPBE": 1.77, "ωB97M-V": 1.57}], "agreement": {"margin": 0.03, "all methods but CCSD(T) on a cluster and RPBE": {"on_each_member's_sign": {"agree": 2, "disagree": 0}, "on_each_pair's_order": {"agree": 1, "disagree": 0}}, "all methods": {"on_each_member's_sign": {"agree": 2, "disagree": 0}, "on_each_pair's_order": {"agree": 1, "disagree": 0}}, "HSE06-D3(BJ) against r²SCAN+rVV10": {"on_each_member's_sign": {"agree": 2, "disagree": 0}, "on_each_pair's_order": {"agree": 1, "disagree": 0}, "mean_difference": 0.125, "mean_absolute_difference_as_percent_of_the_mean_size": 12.4, "mean_absolute_difference_in_changes_between_members_as_percent_of_their_mean_size": 11.8}, "rev-vdW-DF2 against r²SCAN+rVV10": {"on_each_member's_sign": {"agree": 2, "disagree": 0}, "on_each_pair's_order": {"agree": 1, "disagree": 0}, "mean_difference": 0.01, "mean_absolute_difference_as_percent_of_the_mean_size": 4.0, "mean_absolute_difference_in_changes_between_members_as_percent_of_their_mean_size": 10.5}, "ωB97M-V against r²SCAN+rVV10": {"on_each_member's_sign": {"agree": 2, "disagree": 0}, "on_each_pair's_order": {"agree": 1, "disagree": 0}, "mean_difference": 0.27, "mean_absolute_difference_as_percent_of_the_mean_size": 26.7, "mean_absolute_difference_in_changes_between_members_as_percent_of_their_mean_size": 23.7}, "CCSD(T) on a cluster against r²SCAN+rVV10": {"on_each_member's_sign": {"agree": 2, "disagree": 0}, "on_each_pair's_order": {"agree": 1, "disagree": 0}, "mean_difference": 0.395, "mean_absolute_difference_as_percent_of_the_mean_size": 39.1, "mean_absolute_difference_in_changes_between_members_as_percent_of_their_mean_size": 25.0}, "RPBE against r²SCAN+rVV10": {"on_each_member's_sign": {"agree": 2, "disagree": 0}, "on_each_pair's_order": {"agree": 1, "disagree": 0}, "mean_difference": 0.615, "mean_absolute_difference_as_percent_of_the_mean_size": 60.9, "mean_absolute_difference_in_changes_between_members_as_percent_of_their_mean_size": 61.8}}}, {"quantity": "the adsorption energy, in eV", "methods_and_checks": ["Plane-wave PAW DFT on slabs in the DFT code, with no zero-point terms. A learned potential proposed the structures, r²SCAN+rVV10 converged them, and any other method is a single point on those. Where 17 saddles from the same search were set against experiments, mostly for small molecules on silicon and metals, r²SCAN+rVV10's energy from the gas was off by 0.38 eV on average (70% of their mean size), and too low in 16. Against seven measured activation energies of eliminations from silanes, halodisilanes and germanes in the gas, r²SCAN+rVV10 with zero-point terms was off by 0.18 eV on average (8%), and missed our mark on the changes between like reactions (0.28 eV off, or about 100% of their mean size). On those molecules ωB97M-V (7%) and CCSD(T) (5%) met our marks. The highest step of one atom's removal didn't predict the measured activation energies of eight whole etches of Si and SiO₂, and missed our mark. Three of those, all by halogens or their atoms, had a stage for which no path to a stable product was found, and the other five were off by 0.8 eV on average (about 80%). RPBE has no dispersion term, so can put a state that dispersion binds, as it does a large adsorbed molecule, far too high. The methods' agreement is therefore also counted without it. A value “on a cluster” is a hybrid's on the slab, corrected to the named method on a cluster that is cut from it, and so isn't independent of that hybrid's."], "members": [{"member": "H₂O", "r²SCAN+rVV10": -0.49, "CCSD(T) on a cluster": -0.46, "HSE06-D3(BJ)": -0.46, "rev-vdW-DF2": -0.44, "RPBE": 0.04, "ωB97M-V": -0.48}, {"member": "NH₃", "note": "Its own record lists a doubt.", "r²SCAN+rVV10": -0.55, "CCSD(T) on a cluster": -0.52, "HSE06-D3(BJ)": -0.53, "rev-vdW-DF2": -0.51, "RPBE": -0.02, "ωB97M-V": -0.54}, {"member": "none", "r²SCAN+rVV10": -0.11, "CCSD(T) on a cluster": -0.11, "HSE06-D3(BJ)": -0.12, "rev-vdW-DF2": -0.1, "RPBE": 0.05, "ωB97M-V": -0.11}], "agreement": {"margin": 0.03, "all methods but CCSD(T) on a cluster and RPBE": {"on_each_member's_sign": {"agree": 3, "disagree": 0}, "on_each_pair's_order": {"agree": 3, "disagree": 0}}, "all methods": {"on_each_member's_sign": {"agree": 0, "disagree": 2, "too_close_to_tell": 1}, "on_each_pair's_order": {"agree": 2, "disagree": 0, "too_close_to_tell": 1}}, "HSE06-D3(BJ) against r²SCAN+rVV10": {"on_each_member's_sign": {"agree": 3, "disagree": 0}, "on_each_pair's_order": {"agree": 3, "disagree": 0}, "mean_difference": 0.0133, "mean_absolute_difference_as_percent_of_the_mean_size": 5.2, "mean_absolute_difference_in_changes_between_members_as_percent_of_their_mean_size": 9.1}, "rev-vdW-DF2 against r²SCAN+rVV10": {"on_each_member's_sign": {"agree": 3, "disagree": 0}, "on_each_pair's_order": {"agree": 3, "disagree": 0}, "mean_difference": 0.0333, "mean_absolute_difference_as_percent_of_the_mean_size": 8.7, "mean_absolute_difference_in_changes_between_members_as_percent_of_their_mean_size": 9.1}, "ωB97M-V against r²SCAN+rVV10": {"on_each_member's_sign": {"agree": 3, "disagree": 0}, "on_each_pair's_order": {"agree": 3, "disagree": 0}, "mean_difference": 0.00667, "mean_absolute_difference_as_percent_of_the_mean_size": 1.7, "mean_absolute_difference_in_changes_between_members_as_percent_of_their_mean_size": 2.3}, "CCSD(T) on a cluster against r²SCAN+rVV10": {"on_each_member's_sign": {"agree": 3, "disagree": 0}, "on_each_pair's_order": {"agree": 3, "disagree": 0}, "mean_difference": 0.02, "mean_absolute_difference_as_percent_of_the_mean_size": 5.2, "mean_absolute_difference_in_changes_between_members_as_percent_of_their_mean_size": 6.8}, "RPBE against r²SCAN+rVV10": {"on_each_member's_sign": {"agree": 0, "disagree": 2, "too_close_to_tell": 1}, "on_each_pair's_order": {"agree": 2, "disagree": 0, "too_close_to_tell": 1}, "mean_difference": 0.407, "mean_absolute_difference_as_percent_of_the_mean_size": 106.1, "mean_absolute_difference_in_changes_between_members_as_percent_of_their_mean_size": 84.1}}}, {"quantity": "the reaction energy, in eV", "methods_and_checks": ["Plane-wave PAW DFT on slabs in the DFT code, with no zero-point terms. A learned potential proposed the structures, r²SCAN+rVV10 converged them, and any other method is a single point on those. Where 17 saddles from the same search were set against experiments, mostly for small molecules on silicon and metals, r²SCAN+rVV10's energy from the gas was off by 0.38 eV on average (70% of their mean size), and too low in 16. Against seven measured activation energies of eliminations from silanes, halodisilanes and germanes in the gas, r²SCAN+rVV10 with zero-point terms was off by 0.18 eV on average (8%), and missed our mark on the changes between like reactions (0.28 eV off, or about 100% of their mean size). On those molecules ωB97M-V (7%) and CCSD(T) (5%) met our marks. The highest step of one atom's removal didn't predict the measured activation energies of eight whole etches of Si and SiO₂, and missed our mark. Three of those, all by halogens or their atoms, had a stage for which no path to a stable product was found, and the other five were off by 0.8 eV on average (about 80%). RPBE has no dispersion term, so can put a state that dispersion binds, as it does a large adsorbed molecule, far too high. The methods' agreement is therefore also counted without it. A value “on a cluster” is a hybrid's on the slab, corrected to the named method on a cluster that is cut from it, and so isn't independent of that hybrid's. A relay comes back unchanged, so it can't change this energy. Any differences here only show which forms of the surface and the product each case's search found."], "members": [{"member": "H₂O", "r²SCAN+rVV10": -0.61, "CCSD(T) on a cluster": -0.53, "HSE06-D3(BJ)": -0.47, "rev-vdW-DF2": -0.59, "RPBE": -0.38, "ωB97M-V": -0.54}, {"member": "NH₃", "note": "Its own record lists a doubt.", "r²SCAN+rVV10": -0.61, "CCSD(T) on a cluster": -0.53, "HSE06-D3(BJ)": -0.47, "rev-vdW-DF2": -0.59, "RPBE": -0.38, "ωB97M-V": -0.54}, {"member": "none", "r²SCAN+rVV10": -0.61, "CCSD(T) on a cluster": -0.53, "HSE06-D3(BJ)": -0.46, "rev-vdW-DF2": -0.59, "RPBE": -0.38, "ωB97M-V": -0.54}], "agreement": {"margin": 0.03, "all methods but CCSD(T) on a cluster and RPBE": {"on_each_member's_sign": {"agree": 3, "disagree": 0}, "on_each_pair's_order": {"agree": 0, "disagree": 0, "too_close_to_tell": 3}}, "all methods": {"on_each_member's_sign": {"agree": 3, "disagree": 0}, "on_each_pair's_order": {"agree": 0, "disagree": 0, "too_close_to_tell": 3}}, "HSE06-D3(BJ) against r²SCAN+rVV10": {"on_each_member's_sign": {"agree": 3, "disagree": 0}, "on_each_pair's_order": {"agree": 0, "disagree": 0, "too_close_to_tell": 3}, "mean_difference": 0.143, "mean_absolute_difference_as_percent_of_the_mean_size": 23.5, "mean_absolute_difference_in_changes_between_members_as_percent_of_their_mean_size": null}, "rev-vdW-DF2 against r²SCAN+rVV10": {"on_each_member's_sign": {"agree": 3, "disagree": 0}, "on_each_pair's_order": {"agree": 0, "disagree": 0, "too_close_to_tell": 3}, "mean_difference": 0.02, "mean_absolute_difference_as_percent_of_the_mean_size": 3.3, "mean_absolute_difference_in_changes_between_members_as_percent_of_their_mean_size": null}, "ωB97M-V against r²SCAN+rVV10": {"on_each_member's_sign": {"agree": 3, "disagree": 0}, "on_each_pair's_order": {"agree": 0, "disagree": 0, "too_close_to_tell": 3}, "mean_difference": 0.07, "mean_absolute_difference_as_percent_of_the_mean_size": 11.5, "mean_absolute_difference_in_changes_between_members_as_percent_of_their_mean_size": null}, "CCSD(T) on a cluster against r²SCAN+rVV10": {"on_each_member's_sign": {"agree": 3, "disagree": 0}, "on_each_pair's_order": {"agree": 0, "disagree": 0, "too_close_to_tell": 3}, "mean_difference": 0.08, "mean_absolute_difference_as_percent_of_the_mean_size": 13.1, "mean_absolute_difference_in_changes_between_members_as_percent_of_their_mean_size": null}, "RPBE against r²SCAN+rVV10": {"on_each_member's_sign": {"agree": 3, "disagree": 0}, "on_each_pair's_order": {"agree": 0, "disagree": 0, "too_close_to_tell": 3}, "mean_difference": 0.23, "mean_absolute_difference_as_percent_of_the_mean_size": 37.7, "mean_absolute_difference_in_changes_between_members_as_percent_of_their_mean_size": null}}}]}